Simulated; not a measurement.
{"formula": "Hf3Co8Au", "space_group": "P3m1", "property": "magnetic moments under pressure", "method": {"name": "r²SCAN, from cells of slightly less and more volume with the shape and atoms relaxed, at 0 K", "program": "dft", "known_error": "In our tests of r²SCAN on three strongly magnetic metals, the net moment's fall with pressure was within 12% of the measured one in two of them, but three times too small in YFe₂, and in 29 crystals whose d ln m/d ln V was 1 or more, another meta-GGA found no magnetic order in half, and typically differed by a factor of two in the rest."}, "notes": ["The values leave out spin–orbit coupling.", "The remaining notes are on the crystal's structure and ground state.", "r²SCAN puts the magnetic metals Cr, Fe and Co too low in energy beside many of their compounds, so one that has been made can seem unstable, most of all where that element is among its competing phases.", "r²SCAN can give a metal moments that are too large, or that the real one lacks, and can choose the wrong order."], "caution": "Some of these results are doubtful; see the notes after them.", "structure": {"cell": {"a": 4.836, "c": 7.964}, "sites": [["Hf", "1a", 0, 0, 0], ["Hf", "1a", 0, 0, 0.3835], ["Hf", "1b", "1/3", "2/3", 0.5323], ["Co", "1c", "2/3", "1/3", 0.4474], ["Co", "1c", "2/3", "1/3", 0.9548], ["Co", "3d", 0.4971, 0.5029, 0.2025], ["Co", "3d", 0.8319, 0.1681, 0.6976], ["Au", "1b", "1/3", "2/3", 0.8936]], "relaxed_in": "r²SCAN", "starting_structure": "a calculated one from the Alexandria database"}, "values": {"log_moment_slope_with_log_volume": 1.1, "hydrostatic_bulk_modulus_GPa": 175}, "ground_state": {"method": "r²SCAN", "program": "dft", "energy_above_hull_meV_per_atom": 35, "magnetic_order": "ferromagnetic"}, "notes_on_the_results": {"notes": ["With 2% less and more volume (steps of 0.02 in ln V), and the shape and atoms relaxed, in the same magnetic order, the pressure changes by +3.66 and −3.33 GPa, which is a bulk modulus of 175 GPa. Each 1% of volume changes a by 0.30% and c by 0.40%.", "The integral of the spin density's size, which is 1.30 μB per atom, changes by −2.32% when squeezed and by +2.10% when stretched, so d ln m/d ln V is 1.10. The net moment changes by −0.229 and +0.207 μB per formula unit.", "Its elastic constants didn't settle whether the structure is mechanically stable, and these results are for it with its symmetry kept."]}, "run_times": {"this_property": ["r²SCAN relaxation in a fixed cell, 7 runs (12 atoms, 700 k-points, spin-polarised): from 87 s (3 steps) to 3.8 min (4 steps) on 16 vCPUs (Intel Xeon), summing to 14 min."]}}